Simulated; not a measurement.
{"formula": "IrBr2F2", "space_group": "Cmmm", "property": "relaxed structure and formation energy", "method": {"name": "r²SCAN+rVV10", "program": "Our DFT code, and our DFT code for spin–orbit coupling, in r²SCAN's locally collinear form", "known_error": "On crystals of molecules or chains in our tests, it missed measured formation enthalpies by 0.07 eV per atom and volumes by 3% on average; but in 131 F-rich crystals, r²SCAN+rVV10, mostly without a U, made every volume smaller than the measured one, by 6% on average. Its competing phases and elements may have used any of our builds. Put on one zero, their energies agreed within 0.13 meV per atom in nine of ten, but about one magnetic run in fifty ended in another state."}, "notes": ["A learned potential took the relaxation's first steps, and DFT finished it. No distortion of lower symmetry was looked for, except any that an order of spins or orbitals brings, so the crystal may be unstable against one.", "The values with spin–orbit coupling rest on a further run, with no atom moved and the spins started along c. All the others leave it out. In our tests on six compounds, our DFT code and VASP differed by 0.01 eV per atom on average in the coupling's effect on the formation energy.", "The hull is built from a list of measured and predicted phases of these elements, in the same method. Most of those were relaxed by a learned potential and then loosely by DFT, which in a few left the potential's cell as it was.", "In our tests the cohesive energies of 22 transition metals missed by 0.4 eV per atom on average, and a compound carries its elements' errors in proportion.", "The states at the Fermi level are averaged over about 0.1 eV.", "The formation energy is relative to fcc Ir, solid Br₂ and F₂ molecules.", "Our list of phases has no other structure of this formula, so none was compared.", "Without a U, r²SCAN+rVV10 can turn an insulating oxide or halide with moments into a metal.", "r²SCAN+rVV10 can give a metal moments that are too large, or that the real one lacks, and can choose the wrong order."], "caution": "Some of these results are doubtful; see the notes after them.", "structure": {"cell": {"a": 7.002, "b": 6.989, "c": 3.637}, "sites": [["Ir", "2a", 0, 0, 0], ["Br", "4h", 0.2353, 0, 0.5], ["F", "4i", 0, 0.2782, 0]], "relaxed_in": "r²SCAN+rVV10", "before_relaxation": {"source": "a calculated one, made by putting other elements into a structure from the Materials Project or the Crystallography Open Database and relaxing it with the learned potential PET-OMat", "space_group": "Cmmm", "cell": {"a": 7.362, "b": 7.603, "c": 3.685}, "sites": [["Ir", "2a", 0, 0, 0], ["Br", "4h", 0.2249, 0, 0.5], ["F", "4i", 0, 0.2578, 0]]}}, "values": {"formation_energy_eV_per_atom": -1.001, "energy_above_hull_meV_per_atom": 0, "cohesive_energy_eV_per_atom": 3.47, "band_gap_eV": 0.0, "states_at_fermi_level_per_eV_per_atom": 0.39, "unenhanced_sommerfeld_coefficient_mJ_per_K2_per_mol_of_atoms": 0.92, "density_g_per_cm3": 7.28, "volume_Å3_per_atom": 17.8, "magnetic_order": "antiferromagnetic", "kind_of_order_is_decided_in_this_method": false, "net_moment_μB_per_formula_unit": 0.0, "formation_energy_with_spin_orbit_eV_per_atom": -1.019, "band_gap_with_spin_orbit_eV": 0.0, "states_at_fermi_level_with_spin_orbit_per_eV_per_atom": 0.32, "dimensions_of_bonding": 1, "is_polar": false, "nearest_neighbours_Å": {"Ir–F": 1.94, "Ir–Br": 2.45}, "neighbours": {"Ir": "2 F at 1.94 Å (180° apart) and 4 Br at 2.45 Å [IrF₂Br₄ octahedron, angles 84 to 96°]", "Br": "2 Ir at 2.45 Å (96° apart)", "F": "1 Ir at 1.94 Å"}, "shortest_distances_of_other_pairs_Å": {"Ir–Ir": 3.64}, "lowest_mixture_of_other_formulas": [{"formula": "IrBr3", "space_group": "Fddd", "share_of_atoms": 0.533, "formation_energy_eV_per_atom": -0.388, "structure_is_by_analogy": true}, {"formula": "IrF6", "space_group": "Pnma", "share_of_atoms": 0.467, "formation_energy_eV_per_atom": -1.646, "structure_is_from": "the Materials Project"}], "energy_above_that_mixture_meV_per_atom": -26}, "notes_on_the_results": {"notes": ["Through its 4 Br and 2 F, Ir shares edges with 2 Ir.", "The strongest bonds, judged by their lengths, form chains, and the shortest contact between those is Br–F at 3.02 Å.", "The relaxed crystal is itself among the listed phases, one built by analogy with a form of PtBr₂F₂.", "The magnetic order is undecided, since the lowest states are too close to rank with confidence.", "Spin–orbit coupling takes its largest spin moment from 0.25 to 0.09 μB.", "With spin–orbit coupling, Ir's spin density can point many ways within each atom, and r²SCAN has no unique form for that. The run with it takes the locally collinear form, which follows the spin's direction at each point. The gap and Ir's spin can depend strongly on that choice, and on the code. The projected form, which is our DFT code's default and takes only the spin along one axis, tends to give narrower gaps, and the multicollinear form wider ones. None is known to be the most accurate. We haven't tested this form's energies or densities of states against another code."]}, "run_times": {"relaxation_and_ground_state": ["Our DFT code, r²SCAN+rVV10 single point, 14 runs: from 7 s (5 atoms, 200 k-points, light settings) to 13 s (10 atoms, 100 k-points, spin-polarised, light settings) on 4 vCPUs (Intel Xeon), summing to 2.2 min.", "Our DFT code, r²SCAN+rVV10 single point, 3 runs (10 atoms, spin-polarised, light settings): from 4 s (126 k-points) to 7 s (90 k-points) on 16 vCPUs (Intel Xeon), summing to 18 s.", "Our DFT code, r²SCAN+rVV10 relaxation, 4 runs: from 9 s (5 atoms, 1,008 k-points, 4 steps) to 25 s (10 atoms, 504 k-points, spin-polarised, 6 steps) on 16 vCPUs (Intel Xeon), summing to 64 s.", "Our DFT code, r²SCAN+rVV10 single point with band energies (10 atoms, 504 k-points, bands at 334 k-points, spin-polarised): 30 s on 16 vCPUs (Intel Xeon).", "Our DFT code, r²SCAN+rVV10 single point (10 atoms, 96 k-points, with the density of states on a finer mesh, spin-polarised): 2.0 min on 4 vCPUs (Intel Xeon).", "Our DFT code, r²SCAN+rVV10+SOC single point (10 atoms, 96 k-points, with the density of states on a finer mesh): 13 min on 4 vCPUs (Intel Xeon).", "Together these used 98 vCPU-minutes."]}}